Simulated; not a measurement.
{"title": "Ligand exchange on a hydrogen-ended face, on Ge(100)-(2×1), with one H on each dimer atom: AlMe₃ monomer binds at Ge–H and loses Me as CH₄", "sort": "ligand exchange on a hydrogen-ended face", "process": "Steps of this sort occur in a precursor's half-cycle of atomic layer deposition. These molecules and this surface are one of many combinations that were calculated for comparison, and need not be a working process.", "equation": "Ge–H* + AlMe₃ → Ge–AlMe₂* + CH₄", "notation": "A star marks what is bound to the surface. Me is methyl. AlMe₃ arrives as a monomer. Such compounds can form dimers or chains, and the energies leave out what it takes to part those.", "surface": "Ge(100)-(2×1), with one H on each dimer atom", "molecules": ["AlMe₃, trimethylaluminium (TMA)", "CH₄, methane"], "series": [{"series": "on several surfaces: AlMe₃ monomer binds at X–H and loses Me as CH₄", "what_changes": "the surface", "here": "Ge(100)-(2×1), with one H on each dimer atom"}, {"series": "on Ge(100)-(2×1), with one H on each dimer atom: MMe₃ binds at Ge–H and loses Me as CH₄", "what_changes": "the central atom M", "here": "Al (monomer)"}, {"series": "on Ge(100)-(2×1), with one H on each dimer atom: AlL₃ binds at Ge–H and loses L as HL", "what_changes": "the ligand L", "here": "Me (monomer)"}, {"series": "on Ge(100)-(2×1), with one H on each dimer atom: a precursor of Al binds at Ge–H and loses Me as CH₄", "what_changes": "the rest of the precursor", "here": "AlMe₃ monomer"}], "method": {"slab": "The slab was cut from the bulk crystal, with 7 atomic layers and an H-capped back. The lowest 2 layers and their H are held. The cell has r²SCAN+rVV10's own lattice constants. For this record DFT relaxed all but the 32 held atoms of the slab's 80 (Ge₅₆H₂₄), in a periodic cell of 11.31 by 11.31 Å at 90° (1.28 nm²) that is 27.5 Å high.", "dft": "Plane-wave PAW DFT in our DFT code, with a cutoff of 510 eV (around which the plane waves fade out), a 2×2 mesh of k-points shifted from Γ by 0.5 and 0.5 of a step, Gaussian smearing of 0.01 eV and a dipole correction. Each gas is one molecule in a box, at the same cutoff. Structures were converged on r²SCAN+rVV10's own forces, to 0.03 eV/Å unless a doubt says otherwise, by our optimiser, in which a learned potential only chooses the next point. Each energy is then a single point with a search for lower electronic states, magnetic ones included. The values in HSE06-D3(BJ), rev-vdW-DF2, RPBE and ωB97M-V are such single points on r²SCAN+rVV10's structures, and not those methods' own minima or saddles. RPBE has no dispersion term, so can put a state that dispersion binds, as it does a large adsorbed molecule, far too high.", "search": "Paths were searched with the potential PET-MAD (PET-MAD-S 1.6, learned from r²SCAN without spin), with D3(BJ) added. From 2 choices of reacting atoms it relaxed 224 poses with the bonds half made, tried to climb from 32 of them to saddles, and drove the bonds from 20 other starts, and found 20 paths, repeats included. A second learned potential made 149 further searches for saddles and relaxed 200 poses of the adsorbed gas. 5 of the lowest paths were then tried in DFT. The record gives one that runs downhill from the gas if there is one, and otherwise the lowest, preferring those without side reactions. Each saddle has a negative curvature in DFT, and was followed down on both sides. A lower path, or another reaction altogether, may exist. Any barrier between the gas and the path's start wasn't searched for in DFT.", "clusters": "A value “on a cluster” is the slab's in ωB97M-V, plus the named method's less ωB97M-V's on C3H19AlGe4, which is cut from each structure around the reacting atoms, with H on its 8 cut bonds. A gas is its own cluster. Those runs are our DFT code's, all-electron and scalar-relativistic, with the functionals in x2c-TZVPPall with added diffuse functions, and with no counterpoise correction. CCSD(T) is on restricted Hartree–Fock orbitals, with a frozen core and frozen natural orbitals, in x2c-TZVPPall, and MP2 adds the step to x2c-QZVPPall with diffuse functions, without extrapolating. Whatever the cluster leaves out, such as most of a molecule's binding by dispersion, stays the hybrid's. As a test of the cut, the change from r²SCAN+rVV10 to ωB97M-V in the barrier differs by 0.04 eV between cluster and slab, or 5% of that value.", "zero_point_terms": "They are harmonic, from the vibrations of 19 atoms at and around the reacting bonds, with all the others held. Each is for r²SCAN+rVV10's own states, and needn't suit a method whose value is between others.", "warnings": "The optimiser's points go through the program's interface for dynamics, which can warn of a trajectory's energy whenever the search jumps to an unrelated structure. A real change of electronic state at a given structure shows against its single point, and is then listed as a doubt."}, "known_errors": ["This sort of step hasn't been checked against measurements. Where 17 of our saddles' energies from the gas were set against experiments, mostly for small molecules on silicon and metals, r²SCAN+rVV10 was off by 0.38 eV on average (70% of their mean size), and too low in 16. On the same structures the error was 0.30 eV (55%) in rev-vdW-DF2, 0.28 eV (51%) in RPBE.", "In 97 random steps of this kind, searched with one potential, a second search with twice the tries found a path more than 0.1 eV lower, or one with no barrier, in 16, where barriers averaged 0.9 eV. Three slower ones hadn't ended, and neither search can find a mechanism that wasn't among its routes.", "On our structures, mostly of non-metals, VASP's single points repeated 133 of r²SCAN+rVV10's barriers to 0.008 eV on average (1% of their mean size), and 159 reaction energies to 0.012 eV (1%). A finer k-mesh moved such values by under 0.01 eV on average (under 1%), and by 0.17 eV at most.", "Energies are electronic ones, extrapolated to no smearing, with no zero-point, thermal or entropy terms and no spin–orbit coupling. They hold for this slab and coverage, and the slab's size wasn't varied for this case."], "reacting_bonds": {"site_and_mechanism": "at a GeH bonded to three Ge, with that group's own hydrogen", "bonds_to_form": ["H74–C86", "Al81–Ge50"], "bonds_to_break": ["Ge50–H74", "Al81–C86"]}, "outcome": "One saddle was found on the path.", "values": [{"quantity": "barrier", "definition": "The energy of the saddle less that of the adsorbed complex. The path itself starts 0.05 eV above the latter, and no barrier between those two was calculated.", "eV": {"r²SCAN+rVV10": 0.78, "CCSD(T) on a cluster": 1.08, "HSE06-D3(BJ)": 0.83, "rev-vdW-DF2": 0.74, "RPBE": 0.69, "ωB97M-V": 1.13}, "agreement": "The slab's 4 methods with dispersion span 0.39 eV, or 50% of r²SCAN+rVV10's value.", "zero_point_term_to_add_eV": {"r²SCAN+rVV10": -0.01}}, {"quantity": "saddle's energy from the gas", "definition": "The energy of the saddle less that of the reactants apart. It's negative where the saddle lies below the gas's level.", "eV": {"r²SCAN+rVV10": 0.2, "CCSD(T) on a cluster": 0.46, "HSE06-D3(BJ)": 0.12, "rev-vdW-DF2": 0.22, "RPBE": 0.99, "ωB97M-V": 0.5}, "agreement": "The slab's 4 methods with dispersion agree on the sign, and span 0.38 eV, or 190% of r²SCAN+rVV10's value. RPBE, without dispersion, has the same sign as r²SCAN+rVV10.", "zero_point_term_to_add_eV": {"r²SCAN+rVV10": 0.03}}, {"quantity": "reverse barrier", "definition": "The energy of the saddle less that of the path's end.", "eV": {"r²SCAN+rVV10": 1.37, "CCSD(T) on a cluster": 1.66, "HSE06-D3(BJ)": 1.46, "rev-vdW-DF2": 1.36, "RPBE": 1.44, "ωB97M-V": 1.65}, "agreement": "The slab's 4 methods with dispersion span 0.29 eV, or 21% of r²SCAN+rVV10's value.", "zero_point_term_to_add_eV": {"r²SCAN+rVV10": -0.12}}, {"quantity": "largest rise", "definition": "Each method's own largest rise from one state to a later one, between the reactants and the products, among the states that it calculated. In r²SCAN+rVV10 it's from the adsorbed complex to the saddle.", "eV": {"r²SCAN+rVV10": 0.78, "CCSD(T) on a cluster": 1.08, "HSE06-D3(BJ)": 0.83, "rev-vdW-DF2": 0.74, "RPBE": 0.99, "ωB97M-V": 1.13}, "agreement": "The slab's 4 methods with dispersion span 0.39 eV, or 50% of r²SCAN+rVV10's value.", "zero_point_term_to_add_eV": {"r²SCAN+rVV10": -0.01}}, {"quantity": "adsorption energy", "definition": "The energy of the adsorbed complex less that of the reactants apart. It's negative where the gas binds, before it reacts. Only places near the reacting sites were searched.", "eV": {"r²SCAN+rVV10": -0.58, "CCSD(T) on a cluster": -0.63, "HSE06-D3(BJ)": -0.71, "rev-vdW-DF2": -0.51, "RPBE": 0.29, "ωB97M-V": -0.63}, "agreement": "The slab's 4 methods with dispersion agree on the sign, and span 0.20 eV, or 34% of r²SCAN+rVV10's value. RPBE, without dispersion, has the opposite sign to r²SCAN+rVV10.", "zero_point_term_to_add_eV": {"r²SCAN+rVV10": 0.05}}, {"quantity": "reaction energy", "definition": "The energy of the products apart less that of the reactants apart. It's negative where the step releases energy. The surface after was relaxed from this path's end, and may not be in its lowest form.", "eV": {"r²SCAN+rVV10": -0.94, "CCSD(T) on a cluster": -0.97, "HSE06-D3(BJ)": -1.09, "rev-vdW-DF2": -0.97, "RPBE": -0.67, "ωB97M-V": -0.88}, "agreement": "The slab's 4 methods with dispersion agree on the sign, and span 0.21 eV, or 22% of r²SCAN+rVV10's value. RPBE, without dispersion, has the same sign as r²SCAN+rVV10.", "zero_point_term_to_add_eV": {"r²SCAN+rVV10": 0.11}}, {"quantity": "reaction energy before anything leaves", "definition": "The energy of the path's end less that of the reactants apart.", "eV": {"r²SCAN+rVV10": -1.17, "CCSD(T) on a cluster": -1.21, "HSE06-D3(BJ)": -1.34, "rev-vdW-DF2": -1.13, "RPBE": -0.46, "ωB97M-V": -1.15}, "agreement": "The slab's 4 methods with dispersion agree on the sign, and span 0.21 eV, or 18% of r²SCAN+rVV10's value. RPBE, without dispersion, has the same sign as r²SCAN+rVV10.", "zero_point_term_to_add_eV": {"r²SCAN+rVV10": 0.15}}, {"quantity": "desorption energy of what leaves", "definition": "The energy of the products apart less that of the path's end. It includes the surface's relaxation afterwards, and no barrier to it was searched for.", "eV": {"r²SCAN+rVV10": 0.23, "CCSD(T) on a cluster": 0.24, "HSE06-D3(BJ)": 0.25, "rev-vdW-DF2": 0.17, "RPBE": -0.22, "ωB97M-V": 0.27}, "agreement": "The slab's 4 methods with dispersion agree on the sign, and span 0.10 eV, or 43% of r²SCAN+rVV10's value. RPBE, without dispersion, has the opposite sign to r²SCAN+rVV10.", "zero_point_term_to_add_eV": {"r²SCAN+rVV10": -0.05}}], "rate_constants": {"about": "log₁₀ of rates in s⁻¹ over one saddle at one site, by harmonic transition-state theory. Each takes its method's energies, and r²SCAN+rVV10's quantum vibrations of the atoms that the zero-point terms cover, with those under 50 cm⁻¹ raised to that. The spread is that of the methods with dispersion. It isn't the whole error, since tunnelling, other paths, anharmonic motion and the other atoms' entropy are left out. None is given where a barrier is too low for the theory, or from a molecule that the method binds by under 3kT. They haven't been checked against measurements, and aren't rates of growth or etching.", "tables": [{"of": "From the gas over the saddle. It's for a free site and an ideal gas at 1 Torr, and holds while adsorbed molecules mostly desorb again. None is given where they would mostly fill the site.", "rates": [{"celsius": 100, "log10_per_second": {"r²SCAN+rVV10": -3.1, "CCSD(T) on a cluster": -6.6, "HSE06-D3(BJ)": -2.1, "rev-vdW-DF2": -3.4, "RPBE": -13.7, "ωB97M-V": -7.2}, "spread_in_decades": 5.1}, {"celsius": 200, "log10_per_second": {"r²SCAN+rVV10": -2.3, "CCSD(T) on a cluster": -5.1, "HSE06-D3(BJ)": -1.5, "rev-vdW-DF2": -2.6, "RPBE": -10.7, "ωB97M-V": -5.5}, "spread_in_decades": 4.0}, {"celsius": 300, "log10_per_second": {"r²SCAN+rVV10": -1.8, "CCSD(T) on a cluster": -4.1, "HSE06-D3(BJ)": -1.1, "rev-vdW-DF2": -2.0, "RPBE": -8.8, "ωB97M-V": -4.5}, "spread_in_decades": 3.4}, {"celsius": 400, "log10_per_second": {"r²SCAN+rVV10": -1.4, "CCSD(T) on a cluster": -3.4, "HSE06-D3(BJ)": -0.9, "rev-vdW-DF2": -1.6, "RPBE": -7.3, "ωB97M-V": -3.7}, "spread_in_decades": 2.8}]}, {"of": "From the adsorbed complex over the saddle. The molecule can desorb instead, so this doesn't rank gases by how readily they react.", "rates": [{"celsius": 100, "log10_per_second": {"r²SCAN+rVV10": 2.5, "CCSD(T) on a cluster": -1.6, "HSE06-D3(BJ)": 1.8, "rev-vdW-DF2": 3.1, "RPBE": null, "ωB97M-V": -2.2}, "spread_in_decades": 5.3}, {"celsius": 200, "log10_per_second": {"r²SCAN+rVV10": 4.8, "CCSD(T) on a cluster": 1.5, "HSE06-D3(BJ)": 4.2, "rev-vdW-DF2": 5.2, "RPBE": null, "ωB97M-V": 1.0}, "spread_in_decades": 4.2}, {"celsius": 300, "log10_per_second": {"r²SCAN+rVV10": 6.2, "CCSD(T) on a cluster": 3.5, "HSE06-D3(BJ)": 5.8, "rev-vdW-DF2": 6.6, "RPBE": null, "ωB97M-V": 3.1}, "spread_in_decades": 3.5}, {"celsius": 400, "log10_per_second": {"r²SCAN+rVV10": 7.2, "CCSD(T) on a cluster": 5.0, "HSE06-D3(BJ)": 6.8, "rev-vdW-DF2": 7.5, "RPBE": null, "ωB97M-V": 4.6}, "spread_in_decades": 2.9}]}, {"of": "Backwards from the path's end over the saddle. The molecule can desorb instead, so this doesn't rank gases by how readily they react.", "rates": [{"celsius": 100, "log10_per_second": {"r²SCAN+rVV10": -5.3, "CCSD(T) on a cluster": -9.2, "HSE06-D3(BJ)": -6.5, "rev-vdW-DF2": -5.1, "RPBE": null, "ωB97M-V": -9.1}, "spread_in_decades": 4.1}, {"celsius": 200, "log10_per_second": {"r²SCAN+rVV10": -1.8, "CCSD(T) on a cluster": -4.9, "HSE06-D3(BJ)": -2.7, "rev-vdW-DF2": null, "RPBE": null, "ωB97M-V": -4.8}}, {"celsius": 300, "log10_per_second": {"r²SCAN+rVV10": 0.5, "CCSD(T) on a cluster": -2.0, "HSE06-D3(BJ)": -0.2, "rev-vdW-DF2": null, "RPBE": null, "ωB97M-V": -1.9}}, {"celsius": 400, "log10_per_second": {"r²SCAN+rVV10": 2.1, "CCSD(T) on a cluster": 0.0, "HSE06-D3(BJ)": 1.5, "rev-vdW-DF2": null, "RPBE": null, "ωB97M-V": 0.0}}]}]}, "notes": ["A separate search over sites and conformers found no product of this equation alone that lies more than 0.05 eV below this path's."], "states": {"about": "All of these are r²SCAN+rVV10's, unless a key names another method. An atom's number is its place in the cell, and a bonded neighbour is any atom within about 1.3 times the sum of the covalent radii, which at a saddle can be a mere contact. Energies count from the surface before the step, with any arriving gas far away. An imaginary wavenumber is from DFT's curvature along a direction that the optimiser's model gave, so its size is a lower limit. Stiff vibrations are the harmonic ones above 1300 cm⁻¹, of the atoms around the reacting bonds alone. Bader's charges are left out where their basins were doubtful, and on a slab with covalent bonds between like atoms, where their signs can mislead. Löwdin's are on another scale, and are too positive by the electrons that their orbitals miss, as their mean shows. A slab's gap and edges are those of the whole thin slab at its k-points, surface states and underside included, so they aren't the material's own. Those points omit Γ, so they can overstate even the slab's gap, and serve only to compare states. Where a molecule has no bound empty level, its LUMO is a state of its box. The dipole is the whole cell's, and is positive where its positive end is on top.", "in_order": [{"state": "the surface before the step", "is": "a minimum", "lengths_Å": {"Ge50–H74": 1.54}, "stiff_vibrations_per_cm": [2048, 2056], "bonded_neighbours_Å": {"Ge50": "H74 1.54, Ge42 2.45, Ge47 2.45, Ge53 2.50", "H74": "Ge50 1.54"}, "loewdin_charges_e": {"Ge50": 0.1, "H74": -0.02, "mean of all atoms": 0.03}, "gap_eV": {"r²SCAN+rVV10": 1.39, "HSE06-D3(BJ)": 1.79}, "band_edges_from_the_vacuum_eV": {"r²SCAN+rVV10": {"highest_filled": -4.93, "lowest_empty": -3.54}, "HSE06-D3(BJ)": {"highest_filled": -5.11, "lowest_empty": -3.32}}, "dipole_e_Å": -0.01}, {"state": "the arriving gas", "is": "a molecule of AlC₃H₉", "lengths_Å": {"Al81–C86": 1.95}, "bonded_neighbours_Å": {"Al81": "C82 1.95, C86 1.95, C90 1.95", "C86": "H87 1.09, H88 1.09, H89 1.10, Al81 1.95"}, "loewdin_charges_e": {"Al81": 1.21, "C86": -0.89, "mean of all atoms": 0.03}, "homo_lumo_gap_eV": {"r²SCAN+rVV10": 5.74, "HSE06-D3(BJ)": 6.39}}, {"state": "the adsorbed complex", "is": "a minimum off the path, the lowest that was found with the gas whole, which may lie at another site", "energy_eV": -0.58, "lengths_Å": {"Al81–C86": 1.97, "Al81–H74": 1.98, "Al81–Ge50": 3.39}, "bonded_neighbours_Å": {"Ge50": "H74 1.57, Ge42 2.45, Ge47 2.45, Ge53 2.49", "H74": "Ge50 1.57, Al81 1.98", "Al81": "C90 1.96, C82 1.97, C86 1.97, H74 1.98", "C86": "H88 1.09, H89 1.10, H87 1.10, Al81 1.97"}, "loewdin_charges_e": {"Ge50": 0.16, "H74": -0.08, "Al81": 1.07, "C86": -0.85, "mean of all atoms": 0.03}, "gap_eV": {"r²SCAN+rVV10": 1.39, "HSE06-D3(BJ)": 1.79}, "dipole_e_Å": -0.18, "other_bonds_since_the_reactants": "H74–Al81 formed"}, {"state": "the path's start", "is": "a minimum", "energy_eV": -0.53, "lengths_Å": {"H74–C86": 2.73, "Al81–Ge50": 3.39, "Ge50–H74": 1.57, "Al81–C86": 1.96}, "other_bonds_since_the_reactants": "H74–Al81 formed"}, {"state": "the saddle", "is": "a saddle", "energy_eV": 0.2, "lengths_Å": {"H74–C86": 1.57, "Al81–Ge50": 2.73, "Ge50–H74": 1.86, "Al81–C86": 2.1}, "angles_deg": {"Ge50–H74–C86": 179, "Al81–C86–H74": 53, "H74–Ge50–Al81": 38, "C86–Al81–Ge50": 89}, "imaginary_wavenumber_per_cm": 997, "bonded_neighbours_Å": {"Ge50": "H74 1.86, Ge47 2.46, Ge42 2.47, Ge53 2.50, Al81 2.73", "H74": "Al81 1.71, Ge50 1.86", "Al81": "H74 1.71, C90 1.95, C82 1.95, C86 2.10, Ge50 2.73", "C86": "H88 1.09, H87 1.09, H89 1.10, Al81 2.10"}, "loewdin_charges_e": {"Ge50": -0.08, "H74": 0.12, "Al81": 1.03, "C86": -0.77, "mean of all atoms": 0.03}, "gap_eV": {"r²SCAN+rVV10": 1.37, "HSE06-D3(BJ)": 1.77}, "dipole_e_Å": 0.18}, {"state": "the path's end", "is": "a minimum", "energy_eV": -1.17, "lengths_Å": {"H74–C86": 1.1, "Al81–Ge50": 2.48, "Ge50–H74": 3.12, "Al81–C86": 2.87}, "bonded_neighbours_Å": {"Ge50": "Ge42 2.46, Ge47 2.46, Ge53 2.51, Al81 2.48", "H74": "C86 1.10", "Al81": "C90 1.95, C82 1.95, Ge50 2.48", "C86": "H88 1.09, H87 1.09, H89 1.09, H74 1.10"}, "loewdin_charges_e": {"Ge50": -0.16, "H74": 0.18, "Al81": 0.94, "C86": -0.61, "mean of all atoms": 0.03}, "gap_eV": {"r²SCAN+rVV10": 1.36, "HSE06-D3(BJ)": 1.76}, "dipole_e_Å": 0.23}, {"state": "the surface after the step", "is": "a minimum", "lengths_Å": {"Al81–Ge50": 2.47}, "bonded_neighbours_Å": {"Ge50": "Ge42 2.46, Ge47 2.47, Ge53 2.51, Al81 2.47", "Al81": "C90 1.95, C82 1.95, Ge50 2.47"}, "loewdin_charges_e": {"Ge50": -0.17, "Al81": 0.97, "mean of all atoms": 0.03}, "gap_eV": {"r²SCAN+rVV10": 1.37, "HSE06-D3(BJ)": 1.76}, "band_edges_from_the_vacuum_eV": {"r²SCAN+rVV10": {"highest_filled": -4.65, "lowest_empty": -3.28}, "HSE06-D3(BJ)": {"highest_filled": -4.84, "lowest_empty": -3.07}}, "dipole_e_Å": 0.19}, {"state": "the leaving gas", "is": "a molecule of CH₄", "lengths_Å": {"H74–C86": 1.09}, "bonded_neighbours_Å": {"H74": "C86 1.09", "C86": "H88 1.09, H87 1.09, H74 1.09, H89 1.09"}, "loewdin_charges_e": {"H74": 0.21, "C86": -0.65, "mean of all atoms": 0.04}, "homo_lumo_gap_eV": {"r²SCAN+rVV10": 9.74, "HSE06-D3(BJ)": 10.18}}]}, "structures": {"about": "Positions in Å of the reacting groups and the atoms that hold them, with the vacuum along +z. The slab is periodic in its plane, so two bonded atoms may be printed a cell apart. The minima and saddles are r²SCAN+rVV10's.", "the path's start": "Ge42 7.13 6.97 14.01; Ge47 9.99 9.84 13.97; Ge50 9.04 7.94 15.19; Ge53 10.80 6.17 15.26; H74 8.73 8.43 16.64; Al81 7.55 8.19 18.22; C82 5.75 8.41 17.45; H83 5.11 7.54 17.60; H84 5.78 8.59 16.37; H85 5.24 9.27 17.89; C86 8.40 9.78 18.99; H87 8.23 10.68 18.39; H88 9.48 9.67 19.12; H89 7.99 9.99 19.98; C90 8.21 6.39 18.67; H91 7.62 5.95 19.47; H92 8.15 5.69 17.83; H93 9.25 6.40 19.00", "the saddle": "Ge42 7.17 7.00 14.01; Ge47 9.97 9.79 14.00; Ge50 9.01 7.96 15.34; Ge53 10.78 6.20 15.27; H74 8.93 8.92 16.93; Al81 7.76 8.00 17.77; C82 5.89 8.48 17.46; H83 5.23 7.62 17.55; H84 5.73 8.91 16.47; H85 5.55 9.23 18.18; C86 8.85 9.72 18.28; H87 8.60 10.66 17.80; H88 9.92 9.66 18.45; H89 8.37 9.73 19.27; C90 8.46 6.42 18.66; H91 8.03 6.32 19.67; H92 8.23 5.50 18.13; H93 9.55 6.46 18.78", "the path's end": "Ge42 7.19 7.01 13.99; Ge47 9.97 9.79 14.01; Ge50 8.98 7.98 15.37; Ge53 10.76 6.21 15.26; H74 8.62 10.64 16.95; Al81 8.08 8.44 17.63; C82 6.14 8.54 17.77; H83 5.75 7.57 18.09; H84 5.66 8.77 16.81; H85 5.80 9.28 18.50; C86 8.47 11.28 17.83; H87 8.08 12.23 17.46; H88 9.43 11.43 18.32; H89 7.75 10.86 18.53; C90 9.29 8.23 19.15; H91 8.88 8.65 20.08; H92 9.48 7.17 19.33; H93 10.26 8.70 18.97"}, "run_times": ["search for the step's paths with the learned potential PET-MAD and D3(BJ) (93 atoms): 2,526 s on 16 vCPUs (AMD EPYC).", "first guesses at the step's saddles with the learned potential PET-MAD and D3(BJ) (93 atoms): 299 s on 16 vCPUs (AMD EPYC).", "searches for saddles and their ends with a learned potential, and not DFT, 3 runs (93 atoms): 20 to 60 s each on one shared H100.", "turning groups about their bonds, with no energies: 3 s on 4 vCPUs (AMD EPYC).", "relaxations with a learned potential, and not DFT, 2 runs (88 to 93 atoms): 9 to 19 s each on one shared H100.", "checks of the proposed structures with the learned potential PET-MAD and D3(BJ), 2 runs (93 atoms): 38 to 138 s each on 8 vCPUs (AMD EPYC, Intel Xeon).", "r²SCAN+rVV10 relaxation in our DFT code, with the learned potential PET-MAD choosing the steps, 10 runs (80 to 93 atoms): 43 to 256 s each on 16 vCPUs (AMD EPYC, Intel Xeon).", "r²SCAN+rVV10 single point in our DFT code, with a search for lower electronic states, 13 runs (80 to 93 atoms): 101 to 404 s each on 16 vCPUs (AMD EPYC, Intel Xeon, Intel Xeon 6975P-C).", "r²SCAN+rVV10 relaxation of a molecule in our DFT code, with the learned potential PET-MAD choosing the steps, 3 runs (5 to 13 atoms): 20 to 34 s each on 8 vCPUs (AMD EPYC, Intel Xeon).", "r²SCAN+rVV10 single point of a molecule in our DFT code, with a search for lower electronic states, 3 runs (5 to 13 atoms): 33 to 39 s each on 8 vCPUs (AMD EPYC, Intel Xeon).", "r²SCAN+rVV10 search for saddles and their ends in our DFT code, with the learned potential PET-MAD choosing the steps (93 atoms): 1,455 s on 16 vCPUs (AMD EPYC).", "search for the lowest product with the learned potential PET-MAD and D3(BJ) (93 atoms): 365 s on 16 vCPUs (AMD EPYC).", "rev-vdW-DF2 single point of a molecule in our DFT code, with a search for lower electronic states, 2 runs (5 to 13 atoms): 16 to 31 s each on 8 vCPUs (AMD EPYC, Intel Xeon).", "RPBE single point of a molecule in our DFT code, with a search for lower electronic states, 2 runs (5 to 13 atoms): 9 to 18 s each on 8 vCPUs (AMD EPYC, Intel Xeon).", "HSE06-D3(BJ) single point of a molecule in our DFT code, with a search for lower electronic states, 2 runs (5 to 13 atoms): 20 to 35 s each on 8 vCPUs (AMD EPYC, Intel Xeon).", "ωB97M-V single point of a molecule in our DFT code, with a search for lower electronic states, 2 runs (5 to 13 atoms): 58 to 92 s each on 8 vCPUs (AMD EPYC, Intel Xeon).", "rev-vdW-DF2 single point in our DFT code, with a search for lower electronic states (80 atoms): 61 s on 16 vCPUs (AMD EPYC).", "RPBE single point in our DFT code, with a search for lower electronic states (80 atoms): 61 s on 16 vCPUs (AMD EPYC).", "HSE06-D3(BJ) single point in our DFT code, with a search for lower electronic states (80 atoms): 19 s on one H200.", "ωB97M-V single point in our DFT code, with a search for lower electronic states (80 atoms): 48 s on one H200.", "rev-vdW-DF2 single points on 4 structures in our DFT code, with a search for lower electronic states (93 atoms): 542 s on 16 vCPUs (Intel Xeon).", "RPBE single points on 4 structures in our DFT code, with a search for lower electronic states (93 atoms): 606 s on 16 vCPUs (Intel Xeon).", "HSE06-D3(BJ) single points on 4 structures in our DFT code, with a search for lower electronic states (93 atoms): 92 s on one H100.", "ωB97M-V single points on 4 structures in our DFT code, with a search for lower electronic states (93 atoms): 223 s on one H100.", "r²SCAN+rVV10 force constants by finite differences in our DFT code, 5 runs (80 to 93 atoms): 410 to 4,544 s each on 16 vCPUs (AMD EPYC, Intel Xeon).", "r²SCAN+rVV10 force constants by finite differences in our DFT code, 2 runs (5 to 13 atoms): 153 to 259 s each on 8 vCPUs (AMD EPYC, Intel Xeon).", "single points of a molecule or a capped cluster in HSE06-D3(BJ), ωB97M-V, r²SCAN+rVV10, in a triple-zeta basis, in our DFT code, 7 runs (5 to 27 atoms): 5 to 73 s each on 8 vCPUs (AMD EPYC, AMD EPYC 9755, Intel Xeon).", "CCSD(T) of a molecule or a capped cluster in a triple-zeta basis, with MP2 in a quadruple-zeta one, in our DFT code (14 atoms): 112 s on 16 vCPUs (Intel Xeon).", "CCSD(T) of a molecule or a capped cluster in a triple-zeta basis, with MP2 in a quadruple-zeta one, in our DFT code, 2 runs (5 to 13 atoms): 6 to 42 s each on 8 vCPUs (AMD EPYC).", "CCSD(T) of a molecule or a capped cluster in a triple-zeta basis, with MP2 in a quadruple-zeta one, in our DFT code, 4 runs (22 to 27 atoms): 73 to 421 s each on 32 vCPUs (AMD EPYC, Intel Xeon)."]}